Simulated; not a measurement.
{"formula": "La2MoMnSi2C", "space_group": "Cm", "property": "plasma frequency and Fermi velocity", "method": {"name": "r²SCAN", "program": "The DFT code and BoltzTraP2 26.3.1", "known_error": "In our tests on 28 metals, its plasma frequencies missed the measured ones by 13% in the median and were mostly too high, most of all in the magnets Fe and FeSn, at 1.7 and 2.6 times the measured."}, "notes": ["BoltzTraP2 interpolated the bands from 614 irreducible k-points. The sums over the Fermi surface are at 300 K, without spin–orbit coupling. The plasma frequency is Drude's, unscreened. All electrons are taken to have one mean free path λ, which isn't calculated. Correlations that make electrons heavier are left out.", "These are the figures of the magnetic order that is given, and can change much with that order.", "The remaining notes are on the crystal's structure and ground state.", "r²SCAN can give a metal moments that are too large, or that the real one lacks, and can choose the wrong order."], "structure": {"cell": {"a": 11.331, "b": 4.108, "c": 7.349, "beta": 126.13}, "sites": [["La", "2a", 0, 0, 0], ["La", "2a", 0.1262, 0, 0.5998], ["Mo", "2a", 0.3639, 0, 0.222], ["Mn", "2a", 0.7618, 0, 0.3799], ["Si", "2a", 0.3974, 0, 0.5888], ["Si", "2a", 0.7233, 0, 0.0081], ["C", "2a", 0.5568, 0, 0.2931]], "relaxed_in": "r²SCAN", "starting_structure": "a calculated one from the Open Quantum Materials Database"}, "values": {"plasma_frequency_eV": 1.36, "rms_fermi_velocity_1e5_m_per_s": 1.62, "resistivity_times_mean_free_path_1e-16_ohm_m2": 45.4, "lowest_plasma_frequency_eV": 1.21, "highest_plasma_frequency_eV": 1.47, "resistivity_times_mean_free_path_along_best_axis_1e-16_ohm_m2": 41.1, "resistivity_times_mean_free_path_along_worst_axis_1e-16_ohm_m2": 53.3}, "ground_state": {"method": "r²SCAN", "program": "dft", "energy_above_hull_meV_per_atom": 27, "magnetic_order": "antiferromagnetic"}, "notes_on_the_results": {"notes": ["The plasma frequency is 1.47 eV at 12° from a, 1.38 along b and 1.21 at 12° from the normal to the ab plane, with a root mean square of 1.36. On their own k-mesh, these sums have 0.53 states per eV and atom at the Fermi level.", "The resistivity times λ is 41.1 × 10⁻¹⁶ Ω m² at 12° from a, 43.6 along b and 53.3 at 12° from the normal to the ab plane, with a harmonic mean of 45.4."]}, "run_times": {"this_property": ["r²SCAN single point with band energies, 5 runs (14 atoms, 384 k-points, spin-polarised): from 51 s (bands at 85 k-points) to 2.6 min (bands at 320 k-points) on 16 vCPUs, summing to 8.9 min.", "BoltzTraP2, band interpolation and Boltzmann transport, 3 runs (14 atoms, 12 bands): from 3 s (209 irreducible k-points) to 6 s (614 irreducible k-points) on 4 vCPUs (AMD EPYC), summing to 13 s.", "Together these used 2.4 vCPU-hours."]}}